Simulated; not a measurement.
{"series": "Exchange of I in MI4 with H2S, in the gas", "what_changes": "the central atom, M", "about": "These values are gathered from the members' own records, and the series may have further members that aren't given here. A pair of members is compared in the methods that have both. The methods disagree on it if two put it in opposite orders, each by more than any stated margin, and it's otherwise too close to tell if one is within that margin. Signs are counted likewise. A percentage is null where the mean size is within the margin. Agreement between methods doesn't show that they're right.", "quantities": [{"quantity": "the reaction's enthalpy at 298 K, in kJ/mol", "methods_and_checks": ["Single points, in Gaussian bases, on PBE0-D3(BJ) structures, with shared vibrational and spin–orbit terms. CCSD(T) is in a triple-zeta basis, with MP2's correction to quadruple zeta. A member may never have been made. The check that follows covers only the members that are marked as within it. On 30 measured exchange enthalpies (nearly all the mean, per ligand, of replacing all of a centre's halides, methyls or hydrides with HF or water), ωB97M-V is off by a mean of 5 kJ/mol (11%), and passes the marks that were set beforehand."], "members": [{"member": "TiI4", "ωB97M-V": 40.8, "PBE0-D3(BJ)": 45.4, "r²SCAN-D4": 45.2, "ωB97M(2)": 56.7, "CCSD(T)": 48.3}, {"member": "ZrI4", "ωB97M-V": 50.4, "PBE0-D3(BJ)": 52.7, "r²SCAN-D4": 51.4, "ωB97M(2)": 58.4, "CCSD(T)": 56.2}, {"member": "HfI4", "ωB97M-V": 48.4, "PBE0-D3(BJ)": 50.0, "r²SCAN-D4": 47.8, "ωB97M(2)": 55.9, "CCSD(T)": 54.6}, {"member": "SiI4", "ωB97M-V": 16.4, "PBE0-D3(BJ)": 17.9, "r²SCAN-D4": 15.6, "ωB97M(2)": 19.6, "CCSD(T)": 18.0}, {"member": "GeI4", "ωB97M-V": 30.2, "PBE0-D3(BJ)": 31.6, "r²SCAN-D4": 29.6, "ωB97M(2)": 32.6, "CCSD(T)": 31.3}, {"member": "SnI4", "ωB97M-V": 45.3, "PBE0-D3(BJ)": 46.7, "r²SCAN-D4": 44.9, "ωB97M(2)": 48.5, "CCSD(T)": 46.2}], "agreement": {"margin": 4.0, "all methods": {"on_each_member's_sign": {"agree": 6, "disagree": 0}, "on_each_pair's_order": {"agree": 10, "disagree": 1, "too_close_to_tell": 4}}, "PBE0-D3(BJ) against ωB97M-V": {"on_each_member's_sign": {"agree": 6, "disagree": 0}, "on_each_pair's_order": {"agree": 12, "disagree": 0, "too_close_to_tell": 3}, "mean_difference": 2.13, "mean_absolute_difference_as_percent_of_the_mean_size": 5.5, "mean_absolute_difference_in_changes_between_members_as_percent_of_their_mean_size": 8.2}, "r²SCAN-D4 against ωB97M-V": {"on_each_member's_sign": {"agree": 6, "disagree": 0}, "on_each_pair's_order": {"agree": 11, "disagree": 0, "too_close_to_tell": 4}, "mean_difference": 0.5, "mean_absolute_difference_as_percent_of_the_mean_size": 3.4, "mean_absolute_difference_in_changes_between_members_as_percent_of_their_mean_size": 13.5}, "ωB97M(2) against ωB97M-V": {"on_each_member's_sign": {"agree": 6, "disagree": 0}, "on_each_pair's_order": {"agree": 10, "disagree": 1, "too_close_to_tell": 4}, "mean_difference": 6.7, "mean_absolute_difference_as_percent_of_the_mean_size": 17.4, "mean_absolute_difference_in_changes_between_members_as_percent_of_their_mean_size": 37.6}, "CCSD(T) against ωB97M-V": {"on_each_member's_sign": {"agree": 6, "disagree": 0}, "on_each_pair's_order": {"agree": 12, "disagree": 0, "too_close_to_tell": 3}, "mean_difference": 3.85, "mean_absolute_difference_as_percent_of_the_mean_size": 10.0, "mean_absolute_difference_in_changes_between_members_as_percent_of_their_mean_size": 22.9}}}, {"quantity": "the saddle point's enthalpy over the separate reactants at 298 K, in kJ/mol", "methods_and_checks": ["Single points, in Gaussian bases, on PBE0-D3(BJ) structures, with shared vibrational and spin–orbit terms. CCSD(T) is in a triple-zeta basis, with MP2's correction to quadruple zeta. A member may never have been made. The check that follows covers only the members that are marked as within it. A check on 9 measured activation energies (of β-hydride elimination from alkyls of B, Al and Ga, and of the decay of SiH4, Si2H6 and GeH4) missed its marks, as only 5 gave a saddle in PBE0. With ωB97M-V added for such saddles, 9 of the same cases give one, and ωB97M-V is off by a mean of 10 kJ/mol (6.3%), and most on Si2H6, whose saddle lies under its products. Its changes between like molecules are 83% off, and too few are clear for a verdict. Any complex of the two reactants isn't calculated here. Where a Lewis acid meets a base such as NH3 or H2O, the barrier from their complex can be higher by 100 kJ/mol or more."], "members": [{"member": "TiI4", "ωB97M-V": 89.9, "PBE0-D3(BJ)": 66.1, "r²SCAN-D4": 68.9, "ωB97M(2)": 98.3, "CCSD(T)": 90.3}, {"member": "ZrI4", "ωB97M-V": 66.5, "PBE0-D3(BJ)": 48.9, "r²SCAN-D4": 52.1, "ωB97M(2)": 72.5, "CCSD(T)": 68.7}, {"member": "HfI4", "ωB97M-V": 69.0, "PBE0-D3(BJ)": 50.6, "r²SCAN-D4": 54.1, "ωB97M(2)": 74.3, "CCSD(T)": 72.3}, {"member": "SiI4", "ωB97M-V": 138.7, "PBE0-D3(BJ)": 114.3, "r²SCAN-D4": 118.5, "ωB97M(2)": 141.6, "CCSD(T)": 140.3}, {"member": "GeI4", "ωB97M-V": 136.7, "PBE0-D3(BJ)": 110.5, "r²SCAN-D4": 111.8, "ωB97M(2)": 138.9, "CCSD(T)": 137.6}, {"member": "SnI4", "ωB97M-V": 103.6, "PBE0-D3(BJ)": 77.1, "r²SCAN-D4": 75.7, "ωB97M(2)": 106.4, "CCSD(T)": 103.2}], "agreement": {"margin": 4.0, "all methods": {"on_each_member's_sign": {"agree": 6, "disagree": 0}, "on_each_pair's_order": {"agree": 13, "disagree": 0, "too_close_to_tell": 2}}, "PBE0-D3(BJ) against ωB97M-V": {"on_each_member's_sign": {"agree": 6, "disagree": 0}, "on_each_pair's_order": {"agree": 13, "disagree": 0, "too_close_to_tell": 2}, "mean_difference": -22.8, "mean_absolute_difference_as_percent_of_the_mean_size": 22.7, "mean_absolute_difference_in_changes_between_members_as_percent_of_their_mean_size": 11.9}, "r²SCAN-D4 against ωB97M-V": {"on_each_member's_sign": {"agree": 6, "disagree": 0}, "on_each_pair's_order": {"agree": 13, "disagree": 0, "too_close_to_tell": 2}, "mean_difference": -20.5, "mean_absolute_difference_as_percent_of_the_mean_size": 20.4, "mean_absolute_difference_in_changes_between_members_as_percent_of_their_mean_size": 17.0}, "ωB97M(2) against ωB97M-V": {"on_each_member's_sign": {"agree": 6, "disagree": 0}, "on_each_pair's_order": {"agree": 13, "disagree": 0, "too_close_to_tell": 2}, "mean_difference": 4.6, "mean_absolute_difference_as_percent_of_the_mean_size": 4.6, "mean_absolute_difference_in_changes_between_members_as_percent_of_their_mean_size": 7.4}, "CCSD(T) against ωB97M-V": {"on_each_member's_sign": {"agree": 6, "disagree": 0}, "on_each_pair's_order": {"agree": 13, "disagree": 0, "too_close_to_tell": 2}, "mean_difference": 1.33, "mean_absolute_difference_as_percent_of_the_mean_size": 1.5, "mean_absolute_difference_in_changes_between_members_as_percent_of_their_mean_size": 4.3}}}]}